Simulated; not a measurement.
{"title": "Electromigration barriers: the Sc vacancy on Al3Sc(211)", "crystal": {"formula": "Al3Sc", "structure": "L12", "space group": "Pm-3m (221)", "r²SCAN conventional cell's edges in Å, and its angles": [4.087, 4.087, 4.087, 90.0, 90.0, 90.0]}, "face": "An ideal cut, bare and relaxed, with no search for a reconstruction or segregation. It has Al and Sc outermost. Of this plane's 2 ideal cuts it's the lowest in r²SCAN, at the exact composition. Those cuts are all between whole layers. A face with only part of its top layer wasn't among them, and can be lower.", "method": "Plane-wave PAW DFT, in a periodic slab of 96 atoms, 9.2 Å thick, with its lowest layers held, about 15 Å of vacuum and a dipole correction, at the perfect crystal's lattice at 0 K, with no spin–orbit coupling or zero-point energy. The learned potential PET-MAD proposed the starting structures, and gives none of the values. Structures and vibrations are r²SCAN's, without spin, with 0.25 eV of Gaussian smearing and k-points about 0.23 Å⁻¹ apart. Energies are single points on an interpolated mesh that is twice as fine, extrapolated from 0.15 eV of smearing to none, each with a search for lower electronic and magnetic states at 0.23 Å⁻¹. PBEsol and RPBE take those structures, scaled to their own volumes of the crystal. The smooth cutoff's middle is 360 eV in r²SCAN and 360 eV in the others. The vibrations of form 2 and the saddle of hop 4 were run separately, in 9 minutes on an H100, and aren't among its listed runs.", "lab_check": "This method missed its lab check. The main method differed from 11 measured barriers of a metal's own adatom, on faces of Al, Cu, Ir, Rh and W, by 22% on average (9 too high), and gave no value for 1 more. Our limit for passing is 20%. Vacancies, formation energies and compounds' faces are unchecked.", "our_tests": "In r²SCAN, on pure metals, larger slabs moved 47 defects' easiest barriers on average by 5% of their mean size (0.29 eV at most, and 8 by over 10%), their formation energies by 10% (0.22 eV, and 22), and 39 activation energies by 4% (0.28 eV, and 7). Denser k-points moved barriers and activation energies by under 1% on average, and δD's prefactor by up to twofold. Compounds' faces weren't tested so. A search can miss a lower form or route. ", "about": "As this defect travels it carries 1 Sc atom the other way. A migration barrier is the highest saddle of the lowest route found on which the defect advances without end, over the lowest form that has the same atoms, which needn't lie on that route. How much it carries depends on its number too, so the activation energy adds its formation energy, with atoms taken from or given to the bulk. That is an effective energy at 300 °C, with the chemical potentials that the bulk's single defects set at the exact composition. δD is its number per area in equilibrium, with its vibrations' entropy, times its diffusion coefficient and an atom's volume, on a terrace with no steps or thermal expansion. Neither δD nor the activation energy is given where it forms for under 0.15 eV in this slab, since a face with so cheap a defect wouldn't stay as it was cut. Rates are from classical harmonic transition-state theory, with the forms in equilibrium with each other, and are poor for barriers under about 0.15 eV. All methods use r²SCAN's vibrations of all the free atoms, in which any mode under 1.0 THz counts as that, but for a saddle's unstable one. Diffusion is that of a walk on the listed hops. A hop with no prefactor of its own takes that of r²SCAN's limiting one, and a form with no vibrations of its own takes the entropy of r²SCAN's lowest. The walk's count of parallel paths can be threefold off. The temperatures stand for a working chip, an accelerated test and the hottest step in making its wiring, at zero pressure. The current's force isn't calculated here. Lengths are in Å, volumes in Å³, charges in e and moments in μB. Bader charges are rough, and are left out where the program found their basins unstable.", "search": {"about": "The potential tried hops of near atoms of either element into an empty site, and of two in a chain where one alone fell back. The defect had to stay within about 5 Å across, with at most three further misplaced atoms or empty sites, and no deeper than 1.6 Å. It sought no saddle over 7 eV. r²SCAN screened the likely hops by single points, and refined the lowest routes by climbing-image elastic bands.", "on the potential": {"forms": 17, "elastic bands": 88}, "in r²SCAN": {"single points": 19, "relaxations": 8, "elastic bands": 5}}, "supercell": [[11.5588, -7.0783, 0.0], [11.5588, 7.0783, 0.0], [0.0, 0.0, 24.0]], "top layers of the clean face, in r²SCAN": {"Al": {"mean Bader charge": -0.49}, "Sc": {"mean Bader charge": 1.32}}, "forms, with energies over each method's lowest": [{"form": 1, "energy, eV": {"r²SCAN": 0.0, "PBEsol": 0.0, "RPBE": 0.0}, "in r²SCAN": {"parts": [{"part": "Sc vacancy", "site's depth under the top": 0.0, "neighbours": {"Al": "3 at 2.73, 2 at 2.92, 2 at 2.94"}, "neighbours in the perfect cell": {"Al": "3 at 2.85, 2 at 2.90, 2 at 2.91"}, "neighbours' mean Bader charges": {"Al": -0.33}}], "structure": {"elements, in order": "Al32Sc8Al40Sc15", "positions": [[13.0036, -2.3595, 6.5], [15.8933, -2.3595, 6.5], [11.5588, -4.7189, 7.3342], [4.3345, 0.0, 8.1684], [1.4448, 0.0, 8.1684], [14.4484, -2.3595, 9.0025], [13.0036, -4.7189, 9.8367], [4.3345, 2.3594, 9.8367], [18.783, -2.3595, 6.5], [10.1139, 4.7188, 6.5], [5.7794, 2.3594, 7.3342], [10.1139, 0.0, 8.1684], [7.2242, 0.0, 8.1684], [8.6691, 4.7188, 9.0025], [7.2242, 2.3594, 9.8367], [10.1139, 2.3594, 9.8367], [13.0036, 4.7188, 6.5], [4.3345, -2.3595, 6.5], [11.5588, 2.3594, 7.3342], [15.8933, 0.0, 8.1684], [13.0036, 0.0, 8.1684], [14.4484, 4.7188, 9.0025], [13.0036, 2.3594, 9.8367], [15.8933, 2.3594, 9.8367], [7.2242, -2.3595, 6.5], [10.1139, -2.3595, 6.5], [17.3381, 2.3594, 7.3342], [21.6727, 0.0, 8.1684], [18.783, 0.0, 8.1684], [8.6691, -2.3595, 9.0025], [18.783, 2.3594, 9.8367], [10.1139, -4.7189, 9.8367], [14.4484, -4.7189, 7.3342], [11.5588, -2.3595, 9.0025], [8.6691, 2.3594, 7.3342], [17.3381, -2.3595, 9.0025], [14.4484, 2.3594, 7.3342], [11.5588, 4.7188, 9.0025], [8.6691, -4.7189, 7.3342], [5.7794, -2.3595, 9.0025], [11.5587, 7.0694, 10.6614], [15.8993, -2.3616, 11.5498], [12.9892, -2.3522, 11.5563], [14.4495, -4.7295, 12.4059], [1.4099, 0.0062, 13.3448], [4.3085, 0.0142, 13.2327], [11.5585, -2.4716, 14.1782], [4.3169, 2.3455, 14.9617], [13.0543, -4.7519, 14.836], [2.9142, 0.1221, 15.6505], [5.7814, -0.0021, 10.655], [10.1255, 4.7185, 11.5587], [18.7734, -2.3602, 11.5401], [8.6714, 2.3453, 12.4237], [7.2373, 0.0205, 13.2421], [10.0903, 0.0257, 13.2441], [17.3253, -2.4429, 14.1144], [10.1076, 2.3895, 14.9716], [7.2134, 2.3578, 14.9649], [8.6728, 0.1907, 15.685], [11.5587, 0.0013, 10.6565], [4.3441, -2.3602, 11.5404], [12.9916, 4.7185, 11.5587], [14.446, 2.3455, 12.4238], [13.0269, 0.0259, 13.244], [15.88, 0.0207, 13.2419], [11.5583, 4.7447, 14.1693], [15.9043, 2.3581, 14.9646], [13.0096, 2.3895, 14.9713], [14.4449, 0.1908, 15.6844], [17.3361, -0.0022, 10.655], [10.128, -2.3521, 11.5564], [7.2181, -2.3614, 11.5498], [8.6676, -4.7289, 12.4051], [18.8088, 0.0136, 13.2324], [21.7071, 0.0063, 13.3441], [5.7915, -2.4431, 14.1152], [10.0629, -4.7516, 14.8353], [18.8017, 2.3451, 14.9619], [20.203, 0.121, 15.6499], [2.8868, 0.0021, 10.7333], [11.5584, -4.747, 12.2977], [14.4505, -2.3134, 14.0961], [8.672, 0.0059, 10.7348], [5.7763, 2.3315, 12.3218], [8.6365, 4.7364, 14.0617], [5.7713, -0.0738, 15.6916], [14.4455, 0.0058, 10.7349], [11.5585, 2.3373, 12.3325], [14.4803, 4.7367, 14.0615], [11.5588, -0.0432, 15.6833], [20.2307, 0.0022, 10.7333], [17.3413, 2.3317, 12.3219], [8.6663, -2.3134, 14.0962], [17.3462, -0.0738, 15.6912]]}}}, {"form": 2, "energy, eV": {"r²SCAN": 0.1, "PBEsol": 0.1, "RPBE": 0.11}, "in r²SCAN": {"parts": [{"part": "Al vacancy", "site's depth under the top": 0.0}, {"part": "Al on Sc's site", "site's depth under the top": 0.0}], "the parts' distances from each other, from an antisite's lattice site": [2.9], "its vibrations' entropy over form 1's, in k": 0.2, "its share of these defects at 300 °C": 0.23}}, {"form": 3, "energy, eV": {"r²SCAN": 0.72, "PBEsol": 0.84, "RPBE": 0.71}, "in r²SCAN": {"parts": [{"part": "Al vacancy", "site's depth under the top": 1.6}, {"part": "Al on Sc's site", "site's depth under the top": 0.0}], "the parts' distances from each other, from an antisite's lattice site": [2.84]}}, {"form": 4, "energy, eV": {"r²SCAN": 0.98, "PBEsol": 1.01, "RPBE": 0.91}, "in r²SCAN": {"parts": [{"part": "Sc vacancy", "site's depth under the top": 1.6}]}}, {"form": 5, "energy, eV": {"r²SCAN": 1.27, "PBEsol": 1.27, "RPBE": 1.16}, "in r²SCAN": {"parts": [{"part": "Sc vacancy", "site's depth under the top": 0.0}, {"part": "Al on Sc's site", "site's depth under the top": 1.6}, {"part": "Sc on Al's site", "site's depth under the top": 1.6}], "the parts' distances from each other, from an antisite's lattice site": [4.0, 2.84, 2.89], "other atoms far off any site, with that distance": [["Al", 1.22]]}}, {"form": 6, "energy, eV": {"r²SCAN": 1.34, "PBEsol": 1.31, "RPBE": 1.21}, "in r²SCAN": {"parts": [{"part": "Al vacancy", "site's depth under the top": 0.0}, {"part": "Al on Sc's site", "site's depth under the top": 0.0}, {"part": "Al on Sc's site", "site's depth under the top": 1.6}, {"part": "Sc on Al's site", "site's depth under the top": 1.6}], "the parts' distances from each other, from an antisite's lattice site": [2.9, 2.97, 4.2, 4.0, 2.84, 2.89]}}, {"form": 7, "energy, eV": {"r²SCAN": 1.48, "PBEsol": 1.52, "RPBE": 1.37}, "in r²SCAN": {"parts": [{"part": "Al vacancy", "site's depth under the top": 1.6}, {"part": "Al on Sc's site", "site's depth under the top": 1.6}], "the parts' distances from each other, from an antisite's lattice site": [2.89], "other atoms far off any site, with that distance": [["Al", 1.0]]}}, {"form": 8, "energy, eV": {"r²SCAN": 1.68, "PBEsol": 1.72, "RPBE": 1.54}, "in r²SCAN": {"parts": [{"part": "Sc vacancy", "site's depth under the top": 1.6}, {"part": "Al on Sc's site", "site's depth under the top": 0.0}, {"part": "Sc on Al's site", "site's depth under the top": 1.6}], "the parts' distances from each other, from an antisite's lattice site": [4.0, 2.89, 2.84]}}], "hops, with energies likewise": [{"hop": 1, "from form": 5, "to form": 7, "moves": ["Sc goes 2.23 Å, from Al's site to Sc's site"], "saddle, eV": {"r²SCAN": 1.71, "PBEsol": 1.69, "RPBE": 1.58}}, {"hop": 2, "from form": 7, "to form": 4, "moves": ["Al goes 3.19 Å, from off the sites to Al's site"], "saddle, eV": {"r²SCAN": 1.75, "PBEsol": 1.71, "RPBE": 1.56}}, {"hop": 3, "from form": 6, "to form": 8, "moves": ["Al goes 2.74 Å, from Sc's site to Al's site"], "saddle, eV": {"r²SCAN": 1.85, "PBEsol": 1.77, "RPBE": 1.65}}, {"hop": 4, "from form": 8, "to form": 3, "moves": ["Sc goes 2.65 Å, from Al's site to Sc's site"], "saddle, eV": {"r²SCAN": 1.94, "PBEsol": 1.97, "RPBE": 1.79}, "r²SCAN Vineyard prefactor from form 1, THz": 130.0}, {"hop": 5, "from form": 5, "to form": 6, "moves": ["Al goes 2.77 Å, from Al's site to Sc's site", "Al goes 1.07 Å, from off the sites to Sc's site"], "saddle, eV": {"r²SCAN": 2.21, "PBEsol": 2.04, "RPBE": 1.93}, "r²SCAN Vineyard prefactor from form 1, THz": 1300.0}], "directions": {"along [01-1]": {"the hops in one period of r²SCAN's route, each in some orientation and sense": [5, 3, 4, 4, 3, 5, 1, 2, 2, 1], "limiting hop": {"r²SCAN": 5, "PBEsol": 5, "RPBE": 5}, "migration barrier, eV": {"r²SCAN": 2.21, "PBEsol": 2.04, "RPBE": 1.93, "spread": "0.28 eV, or 14% of their mean size"}, "form 1 isn't on this route, whose barrier from its own lowest form is, in eV": {"r²SCAN": 1.5, "PBEsol": 1.2, "RPBE": 1.22}, "activation energy, with its formation, eV": {"r²SCAN": 2.85, "PBEsol": 2.61, "RPBE": 2.48, "spread": "0.37 eV, or 14% of their mean size"}, "rates": {"r²SCAN unstable mode, i THz": 3.4, "r²SCAN Vineyard prefactor from form 1, in the fixed cell, THz": 1300.0, "log10 of the passages over one such saddle each way, per second, over the number of defects in the lowest form": {"100 °C": {"r²SCAN": -14.8, "PBEsol": -12.4, "RPBE": -11.0, "spread": 3.8}, "300 °C": {"r²SCAN": -4.3, "PBEsol": -2.8, "RPBE": -1.9, "spread": 2.4}, "400 °C": {"r²SCAN": -1.5, "PBEsol": -0.1, "RPBE": 0.7, "spread": 2.2}}}, "log10 of the defect's own diffusion coefficient at 300 °C, in cm²/s": {"r²SCAN": -19.3, "PBEsol": -18.2, "RPBE": -16.9}, "log10 of δD, in cm³/s": {"100 °C": {"r²SCAN": -46.0, "PBEsol": -42.9, "RPBE": -41.0, "spread": 5.0}, "300 °C": {"r²SCAN": -32.6, "PBEsol": -30.9, "RPBE": -29.5, "spread": 3.1}, "400 °C": {"r²SCAN": -28.9, "PBEsol": -27.5, "RPBE": -26.3, "spread": 2.6}}, "limiting saddle, in r²SCAN": {"moving atoms": [{"element": "Al", "off the straight line": 0.36, "neighbours": {"Al": "1 at 2.58, 1 at 2.66, 1 at 2.96", "Sc": "1 at 2.83"}}, {"element": "Al", "off the straight line": 0.41, "neighbours": {"Al": "1 at 2.85, 1 at 2.95, 2 at 2.97, 1 at 3.05, 1 at 3.19", "Sc": "1 at 3.00, 1 at 3.32"}}], "structure": {"elements, in order": "Al32Sc8Al40Sc15", "positions": [[13.0036, -2.3595, 6.5], [15.8933, -2.3595, 6.5], [11.5588, -4.7189, 7.3342], [4.3345, 0.0, 8.1684], [1.4448, 0.0, 8.1684], [14.4484, -2.3595, 9.0025], [13.0036, -4.7189, 9.8367], [4.3345, 2.3594, 9.8367], [18.783, -2.3595, 6.5], [10.1139, 4.7188, 6.5], [5.7794, 2.3594, 7.3342], [10.1139, 0.0, 8.1684], [7.2242, 0.0, 8.1684], [8.6691, 4.7188, 9.0025], [7.2242, 2.3594, 9.8367], [10.1139, 2.3594, 9.8367], [13.0036, 4.7188, 6.5], [4.3345, -2.3595, 6.5], [11.5588, 2.3594, 7.3342], [15.8933, 0.0, 8.1684], [13.0036, 0.0, 8.1684], [14.4484, 4.7188, 9.0025], [13.0036, 2.3594, 9.8367], [15.8933, 2.3594, 9.8367], [7.2242, -2.3595, 6.5], [10.1139, -2.3595, 6.5], [17.3381, 2.3594, 7.3342], [21.6727, 0.0, 8.1684], [18.783, 0.0, 8.1684], [8.6691, -2.3595, 9.0025], [18.783, 2.3594, 9.8367], [10.1139, -4.7189, 9.8367], [14.4484, -4.7189, 7.3342], [11.5588, -2.3595, 9.0025], [8.6691, 2.3594, 7.3342], [17.3381, -2.3595, 9.0025], [14.4484, 2.3594, 7.3342], [11.5588, 4.7188, 9.0025], [8.6691, -4.7189, 7.3342], [5.7794, -2.3595, 9.0025], [11.5607, 7.0827, 10.6553], [15.8551, -2.3717, 11.5594], [13.0268, -2.3562, 11.658], [14.4692, -4.6684, 12.4427], [1.5002, 0.0309, 13.2454], [4.3491, 0.0146, 13.2371], [12.6172, 0.0235, 15.8196], [4.4521, 2.3359, 14.9316], [13.2391, -4.6671, 14.9279], [2.961, 0.2178, 15.7105], [5.7819, -0.0095, 10.6546], [10.1241, 4.7363, 11.555], [18.7603, -2.3677, 11.5396], [8.672, 2.351, 12.3932], [7.2854, 0.0053, 13.2174], [10.1959, -0.0089, 13.3076], [17.2374, -2.4404, 14.0612], [10.0898, 2.334, 14.8421], [7.3067, 2.2927, 14.9607], [8.8389, 0.0088, 15.6379], [11.5674, -0.012, 10.67], [4.3488, -2.3617, 11.5482], [12.9987, 4.7344, 11.5572], [14.4361, 2.3325, 12.3992], [13.012, -0.0357, 13.1872], [15.7959, -0.0679, 13.2351], [11.5545, 4.6606, 14.1627], [15.8461, 2.3047, 14.9326], [13.047, 2.3935, 14.8839], [14.6123, -2.0367, 15.0836], [17.3273, -0.0212, 10.6627], [10.1888, -2.3423, 11.6347], [7.2297, -2.3741, 11.5281], [8.6594, -4.7406, 12.4033], [18.7561, -0.0008, 13.2396], [21.6332, 0.0194, 13.2666], [5.7413, -2.4672, 14.0763], [9.971, -4.7129, 14.9636], [18.6899, 2.2897, 14.929], [20.1882, 0.1567, 15.7075], [2.8978, 0.0088, 10.7379], [11.5627, -4.7622, 12.3726], [11.5873, 7.1112, 15.6816], [8.6837, -0.0022, 10.7188], [5.8121, 2.3183, 12.3138], [8.6299, 4.7497, 14.0837], [5.8887, -0.1388, 15.6834], [14.4488, 0.0123, 10.6888], [11.5559, 2.3726, 12.2936], [14.4552, 4.7619, 14.0905], [11.6763, -2.3315, 14.5661], [20.2159, -0.0022, 10.7458], [17.324, 2.3108, 12.31], [8.5763, -2.3789, 14.0622], [17.2577, -0.1222, 15.6714]]}}}, "across [01-1]": "The search found no route that advances without end."}, "for reference, copper's vacancy on (111), calculated alike": {"migration barrier, eV": {"r²SCAN": 0.74, "PBEsol": 0.75, "RPBE": 0.63}, "activation energy, with its formation, eV": {"r²SCAN": 1.61, "PBEsol": 1.68, "RPBE": 1.35}}, "run_times": ["r²SCAN relaxation of the crystal, and its stresses in each functional, in the DFT code (4 atoms): 18 s on 16 vCPUs (AMD EPYC).", "r²SCAN relaxation of the clean face in the DFT code (24 atoms): 15 s on 16 vCPUs (AMD EPYC).", "r²SCAN relaxation (96 atoms): 12 s on one H100.", "r²SCAN single point, with a search for lower electronic states, in the DFT code (96 atoms): 28 s on one H100.", "PBEsol single point, with a search for lower electronic states, in the DFT code (96 atoms): 16 s on one H100.", "RPBE single point, with a search for lower electronic states, in the DFT code (96 atoms): 16 s on one H100.", "r²SCAN vibrations in the DFT code (96 atoms): 45 s on one H100.", "search for forms and paths on a learned potential, 2 runs (95 atoms): 802 to 988 s each on 16 vCPUs (AMD EPYC).", "r²SCAN single points on proposed structures in the DFT code, 4 runs (95 atoms): 32 to 161 s each on 16 vCPUs (Intel Xeon, Intel Xeon 6975P-C).", "r²SCAN relaxation, 8 runs (95 atoms): 27 to 102 s each on 16 vCPUs (AMD EPYC, AMD EPYC 9R45, Intel Xeon, Intel Xeon 6975P-C).", "r²SCAN climbing-image elastic band in the DFT code, 5 runs (95 atoms): 245 to 472 s each on 16 vCPUs (AMD EPYC 9755, Intel Xeon, Intel Xeon 6975P-C).", "r²SCAN single point, with a search for lower electronic states, in the DFT code, 13 runs (95 atoms): 221 to 856 s each on 16 vCPUs (AMD EPYC, AMD EPYC 9755, Intel Xeon, Intel Xeon 6975P-C).", "PBEsol single point, with a search for lower electronic states, in the DFT code, 13 runs (95 atoms): 126 to 509 s each on 16 vCPUs (AMD EPYC, AMD EPYC 9R45, Intel Xeon).", "RPBE single point, with a search for lower electronic states, in the DFT code, 13 runs (95 atoms): 150 to 438 s each on 16 vCPUs (AMD EPYC, AMD EPYC 9755, Intel Xeon, Intel Xeon 6975P-C, Intel Xeon Platinum 8259CL, Intel Xeon Platinum 8488C).", "r²SCAN vibrations, for some of the atoms, in the DFT code, 6 runs (95 atoms): 62 to 87 s each on one H100.", "r²SCAN single points on proposed structures in the DFT code (95 atoms): 13 s on one H100."]}